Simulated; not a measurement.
{"formula": "La3Co4Al2", "space_group": "C2/m", "property": "plasma frequency and Fermi velocity", "method": {"name": "r²SCAN", "program": "The DFT code and BoltzTraP2 26.3.1", "known_error": "In our tests on 28 metals, its plasma frequencies missed the measured ones by 13% in the median and were mostly too high, most of all in the magnets Fe and FeSn, at 1.7 and 2.6 times the measured."}, "notes": ["BoltzTraP2 interpolated the bands from 2393 irreducible k-points. The sums over the Fermi surface are at 300 K, without spin–orbit coupling. The plasma frequency is Drude's, unscreened. All electrons are taken to have one mean free path λ, which isn't calculated. Correlations that make electrons heavier are left out.", "These are the figures of the magnetic order that is given, and can change much with that order.", "The remaining notes are on the crystal's structure and ground state.", "r²SCAN puts the magnetic metals Cr, Fe and Co too low in energy beside many of their compounds, so one that has been made can seem unstable, most of all where that element is among its competing phases.", "r²SCAN can give a metal moments that are too large, or that the real one lacks, and can choose the wrong order."], "caution": "The crystal's structure or ground state is in some doubt; see the notes after the results.", "values": {"plasma_frequency_eV": 2.69, "rms_fermi_velocity_1e5_m_per_s": 3.04, "resistivity_times_mean_free_path_1e-16_ohm_m2": 22.8, "lowest_plasma_frequency_eV": 2.04, "highest_plasma_frequency_eV": 3.33, "resistivity_times_mean_free_path_along_best_axis_1e-16_ohm_m2": 15.1, "resistivity_times_mean_free_path_along_worst_axis_1e-16_ohm_m2": 37.6, "spin_polarisation_of_current_percent": 47}, "structure": {"cell": {"a": 10.771, "b": 4.281, "c": 8.2, "beta": 102.43}, "sites": [["La", "2a", 0, 0, 0], ["La", "4i", 0.372, 0, 0.6185], ["Co", "4i", 0.0777, 0, 0.6331], ["Co", "4i", 0.2343, 0, 0.9204], ["Al", "4i", 0.3302, 0, 0.2178]], "relaxed_in": "r²SCAN", "starting_structure": "a calculated one from the Open Quantum Materials Database"}, "ground_state": {"method": "r²SCAN", "program": "dft", "energy_above_hull_meV_per_atom": 100, "magnetic_order": "ferromagnetic", "kind_of_order_is_decided_in_this_method": false}, "notes_on_the_results": {"notes": ["The plasma frequency is 3.33 eV along b, 2.55 along [101] and 2.04 at 16° from [10−1], with a root mean square of 2.69.", "The resistivity times λ is 15.1 × 10⁻¹⁶ Ω m² along b, 26.0 at 5° from [101] and 37.6 at 21° from [10−1], with a harmonic mean of 22.8.", "The mean plasma frequency is 2.31 eV for the majority spin and 1.38 eV for the minority spin, which add in squares. In these sums the two spins have 0.30 and 0.31 states per eV and atom, with root-mean-square velocities of 3.72 and 2.19 × 10⁵ m/s. With one relaxation time, the current's spin polarisation is 47%, in favour of the majority spin.", "The remaining notes are on the crystal's structure and ground state.", "The magnetic order is undecided, since the lowest states are too close to rank with confidence."]}, "run_times": {"this_property": ["r²SCAN single point with band energies, 11 runs (9 atoms, 480 k-points, spin-polarised): from 32 s (bands at 128 k-points) to 56 s (bands at 598 k-points) on 16 vCPUs (AMD EPYC), summing to 8.2 min.", "BoltzTraP2, band interpolation and Boltzmann transport, 4 runs (9 atoms, 14 bands): from 4 s (128 irreducible k-points) to 37 s (2,393 irreducible k-points) on 4 vCPUs (AMD EPYC), summing to 54 s.", "Together these used 2.3 vCPU-hours."]}}